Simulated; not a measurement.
{"formula": "MgMo2O7", "space_group": "P2_1/c", "property": "surface energy and band edges", "of": {"face": "(1 1 -2)", "termination": "O (out of 3 O), with O (out of MoO2) at 0.48 Å, half a plane of O at 1.11 Å, O at 1.24 Å, MoO (out of MoO2) at 1.73 Å, MoO at 1.86 Å, 2 O (out of 3 O) at 2.20 Å and MgO at 2.53 Å beneath it as cut"}, "method": {"name": "r²SCAN on a slab, with HSE06 for the band edges that are marked so", "program": "dft", "known_error": "In our tests on ten faces, ionisation energies were on average 0.4 eV off in HSE06 and 0.8 in r²SCAN, and up to 1.1 and 1.7 too low (MgO), and seven faces' affinities 0.3 and 0.4 eV off on average, and up to 0.9 and 1.2; the surface energy is untested."}, "notes": ["The band edges are the crystal's own, and leave out the face's states in the gap.", "The cut isn't flat, but goes round some atoms.", "The cut breaks 5.4 Mg–O (2.05 to 2.08 Å) bonds per nm², for the two new faces together.", "The slab is bare and stoichiometric. A learned potential (PET-OMat) chose its cut and starting positions, from which r²SCAN relaxed it, with its middle held. A reconstruction may have been missed.", "The remaining notes are on the crystal's structure and ground state.", "In a wide-gap oxide of Ti, V, Nb, Ta, Mo or W, the gap in r²SCAN is typically 0 to 15% below the measured edge of absorption, by our tests."], "structure": {"cell": {"a": 8.139, "b": 5.708, "c": 15.038, "beta": 114.98}, "sites": [["Mg", "4e", 0.0145, 0.1271, 0.41], ["Mo", "4e", 0.2469, 0.626, 0.3633], ["Mo", "4e", 0.2914, 0.1341, 0.1276], ["O", "4e", 0.1102, 0.6133, 0.2388], ["O", "4e", 0.1392, 0.1341, 0.5651], ["O", "4e", 0.1767, 0.6301, 0.5966], ["O", "4e", 0.1945, 0.1088, 0.9216], ["O", "4e", 0.1975, 0.6194, 0.909], ["O", "4e", 0.3533, 0.1754, 0.2495], ["O", "4e", 0.4929, 0.6273, 0.3907]], "relaxed_in": "r²SCAN", "starting_structure": "a measured one from the Crystallography Open Database", "slab": {"atoms": 200, "thickness_A": 21.6, "surface_cell": {"a": 9.94, "b": 14.89, "gamma": 97.0}}}, "values": {"surface_energy_J_per_m2": 0.35, "ionisation_energy_eV": 9.23, "electron_affinity_eV": 5.18, "ionisation_energy_hse06_eV": 10.04, "electron_affinity_hse06_eV": 4.93, "gap_at_face_eV": 3.36, "filled_surface_states_above_valence_top_eV": 0.69, "tensile_surface_stress_averaged_over_directions_N_per_m": 0.4, "outer_atoms_move_out_from_slab_middle_A": {"O": -0.05}}, "ground_state": {"method": "r²SCAN", "program": "dft", "energy_above_hull_meV_per_atom": 6, "magnetic_order": "none"}, "run_times": {"this_property": ["The learned potential PET-OMat, first guess at the structure, which DFT may not use (40 atoms): 11 s on 4 vCPUs (AMD EPYC).", "The learned potential PET-OMat, screening and relaxations of candidate slabs, 4 runs: from 3.2 min (at most 128 atoms, 1 face) to 19 min (at most 128 atoms, 12 faces) on 16 vCPUs (AMD EPYC), summing to 37 min.", "r²SCAN relaxation in a fixed cell, 8 runs (cell with vacuum): from 22 s (40 atoms, 6 k-points, 9 steps) to 4.2 min (200 atoms, 4 k-points, 8 steps) on 16 vCPUs (AMD EPYC), summing to 11 min.", "r²SCAN single point, 14 runs: from 7 s (40 atoms, 6 k-points, cell with vacuum) to 2.3 min (200 atoms, 6 k-points, cell with vacuum) on 16 vCPUs (AMD EPYC), summing to 8.5 min.", "r²SCAN single point (40 atoms, 6 k-points, cell with vacuum): 38 s on 4 vCPUs (AMD EPYC).", "r²SCAN single point with band energies, 4 runs (cell with vacuum): from 57 s (80 atoms, 12 k-points, bands at 29 k-points) to 4.5 min (200 atoms, 6 k-points, bands at 14 k-points) on 16 vCPUs (AMD EPYC), summing to 8.7 min.", "r²SCAN single point with band energies, 2 runs (40 atoms, 12 k-points, bands at 1 k-point): 18 to 19 s each on 4 vCPUs (AMD EPYC).", "HSE06 single point with band energies (40 atoms, 12 k-points, bands at 4 k-points): 55 s on 16 vCPUs (AMD EPYC).", "HSE06 single point, 2 runs (40 atoms, 6 k-points, cell with vacuum): 5.6 to 12 min each on 16 vCPUs (AMD EPYC).", "HSE06 single point, 2 runs (cell with vacuum): 13 min (80 atoms, 3 k-points) and 56 min (120 atoms, 2 k-points) on 32 vCPUs.", "Together these used 59 vCPU-hours.", "These runs were for 4 cuts of its faces together."]}}